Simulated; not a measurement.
{"formula": "Cs8Sb2Te", "space_group": "Immm", "property": "orbital make-up of the electronic states", "method": {"name": "r²SCAN+rVV10, with Löwdin's projections of the states", "program": "our DFT code", "known_error": "In our tests on 61 crystals, our DFT code and VASP agreed within 0.05 eV on a centre and 1 point on a share nine times in ten, but another choice of orbitals often changes a share by 10 to 60% of itself, and typically moves a centre by 0.1 eV, or by 0.3 for an early metal's d and 0.7 for a metal's p."}, "notes": ["Our DFT code projects the states on free atoms' orbitals, made orthogonal by Löwdin's method, and our own script averages over energy, so counts and shares are approximate.", "A shell's centre is the mean energy of the middle 80% of its filled states, over all its element's atoms, and its marks are the means around their 10% and 90% points. Its count includes its share of the bonds, so a formally empty shell has one too.", "Energies are from the valence-band top, and states are counted down to −17 eV. A shell may have gaps between its marks, so its centre is a mean and needn't be a level. Weight in a distant band can pull a mark far out, and the centre too.", "The shares of the highest filled and the lowest empty state are means over any states that are degenerate with them. Those within 0.3 eV can differ, since a flatter band nearby can outweigh that state.", "The empty d shell of Cs isn't projected on, so the other atoms' shares take in part of that weight.", "These states are calculated without spin–orbit coupling, which would split Cs 5p, Sb 5p and Te 5p.", "The remaining notes are on the crystal's structure and ground state.", "Without spin–orbit coupling, a narrow gap in r²SCAN+rVV10 of a compound of Sb, Te, Hg or Tl can be too wide as well as too narrow."], "caution": "Some of these results are doubtful; see the notes after them.", "structure": {"cell": {"a": 6.312, "b": 9.122, "c": 18.987}, "sites": [["Cs", "4g", 0, 0.2759, 0], ["Cs", "4i", 0, 0, 0.1774], ["Cs", "8l", 0, 0.2332, 0.3476], ["Sb", "4j", 0.5, 0, 0.3184], ["Te", "2b", 0, 0.5, 0.5]], "relaxed_in": "r²SCAN+rVV10", "starting_structure": "a calculated one from the Alexandria database"}, "values": {"filled_shells": {"Cs 5p": {"electrons_per_atom": 6.0, "centre_eV": -10.04, "lower_mark_eV": -10.8, "upper_mark_eV": -9.5}, "Sb 5s": {"electrons_per_atom": 1.8, "centre_eV": -7.12, "lower_mark_eV": -7.7, "upper_mark_eV": -7.1}, "Sb 5p": {"electrons_per_atom": 4.8, "centre_eV": -0.36, "lower_mark_eV": -0.6, "upper_mark_eV": -0.2}, "Te 5s": {"electrons_per_atom": 1.9, "centre_eV": -10.42, "lower_mark_eV": -11.1, "upper_mark_eV": -9.4}, "Te 5p": {"electrons_per_atom": 5.3, "centre_eV": -1.94, "lower_mark_eV": -2.1, "upper_mark_eV": -1.8}}, "shares_within_0.3_eV_of_the_valence_band_top_percent": {"Sb 5p": 85, "Te 5p": 1, "the rest": 14}, "shares_within_0.3_eV_of_the_conduction_band_bottom_percent": {"Sb 5s": 6, "Sb 5p": 6, "Te 5s": 3, "Te 5p": 1, "the rest": 83}, "shares_of_the_highest_filled_state_percent": {"Sb 5p": 90, "the rest": 10}, "shares_of_the_lowest_empty_state_percent": {"Sb 5s": 9, "Te 5s": 5, "Sb 5p": 3, "the rest": 83}}, "ground_state": {"method": "r²SCAN+rVV10", "program": "our DFT code", "energy_above_hull_meV_per_atom": 5, "magnetic_order": "none"}, "notes_on_the_results": {"notes": ["The highest energy at which Cs 5p holds most of the states is −9.28 eV, and the next band begins 2.00 eV above that.", "The rest of the states lies in shells that aren't named, such as most elements' outer s, or in no orbital, as between the atoms. At the conduction-band bottom it is so large that the named shells are a poor description. Most metals' empty p shells aren't projected on, so their neighbours' counts and shares take in part of that weight."]}, "run_times": {"this_property": ["Our DFT code, r²SCAN+rVV10 single point with density of states (11 atoms, 5×5×5 k-mesh, 10×10×10 k-mesh for the density of states): 84 s on 16 vCPUs (Intel Xeon)."]}}